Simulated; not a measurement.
{"formula": "Y3MnC3", "space_group": "Cmcm", "property": "magnetic moments under pressure", "method": {"name": "r²SCAN, from cells of slightly less and more volume with the shape and atoms relaxed, at 0 K", "program": "dft", "known_error": "In our tests of r²SCAN on three strongly magnetic metals, the net moment's fall with pressure was within 12% of the measured one in two of them, but three times too small in YFe₂, and in 29 crystals whose d ln m/d ln V was 1 or more, another meta-GGA found no magnetic order in half, and typically differed by a factor of two in the rest."}, "notes": ["The remaining notes are on the crystal's structure and ground state.", "r²SCAN can give a metal moments that are too large, or that the real one lacks, and can choose the wrong order."], "structure": {"cell": {"a": 8.469, "b": 10.344, "c": 5.102}, "sites": [["Y", "4c", 0, 0.1077, 0.25], ["Y", "8g", 0.2104, 0.3802, 0.25], ["Mn", "4c", 0, 0.6969, 0.25], ["C", "4c", 0, 0.8743, 0.25], ["C", "8g", 0.1945, 0.6272, 0.25]], "relaxed_in": "r²SCAN", "starting_structure": "a calculated one from the Alexandria database"}, "values": {"log_moment_slope_with_log_volume": 3.5, "hydrostatic_bulk_modulus_GPa": 119}, "ground_state": {"method": "r²SCAN", "program": "dft", "energy_above_hull_meV_per_atom": 22, "magnetic_order": "antiferromagnetic"}, "notes_on_the_results": {"notes": ["With 2% less and more volume (steps of 0.02 in ln V), and the shape and atoms relaxed, in the same magnetic order, the pressure changes by +2.50 and −2.27 GPa, which is a bulk modulus of 119 GPa. Each 1% of volume changes a by 0.34%, b by 0.35% and c by 0.31%.", "The integral of the spin density's size, which is 0.27 μB per atom, changes by −6.18% when squeezed and by +7.83% when stretched, so d ln m/d ln V is 3.50."]}, "run_times": {"this_property": ["r²SCAN relaxation in a fixed cell, 9 runs (28 atoms, 210 k-points, spin-polarised): from 65 s (2 steps) to 2.3 min (5 steps) on 16 vCPUs (AMD EPYC), summing to 13 min."]}}